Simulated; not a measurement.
{"formula": "CoPd2", "space_group": "Pnma", "property": "plasma frequency and Fermi velocity", "method": {"name": "r²SCAN", "program": "The DFT code and BoltzTraP2 26.3.1", "known_error": "In our tests on 28 metals, its plasma frequencies missed the measured ones by 13% in the median and were mostly too high, most of all in the magnets Fe and FeSn, at 1.7 and 2.6 times the measured."}, "notes": ["BoltzTraP2 interpolated the bands from 1404 irreducible k-points. The sums over the Fermi surface are at 300 K, without spin–orbit coupling. The plasma frequency is Drude's, unscreened. All electrons are taken to have one mean free path λ, which isn't calculated. Correlations that make electrons heavier are left out.", "These are the figures of the magnetic order that is given, and can change much with that order.", "The remaining notes are on the crystal's structure and ground state.", "r²SCAN puts the magnetic metals Cr, Fe and Co too low in energy beside many of their compounds, so one that has been made can seem unstable, most of all where that element is among its competing phases.", "r²SCAN can give a metal moments that are too large, or that the real one lacks, and can choose the wrong order."], "caution": "The crystal's structure or ground state is in some doubt; see the notes after the results.", "values": {"plasma_frequency_eV": 5.24, "rms_fermi_velocity_1e5_m_per_s": 5.02, "resistivity_times_mean_free_path_1e-16_ohm_m2": 12.3, "lowest_plasma_frequency_eV": 5.14, "highest_plasma_frequency_eV": 5.29, "resistivity_times_mean_free_path_along_best_axis_1e-16_ohm_m2": 10.5, "resistivity_times_mean_free_path_along_worst_axis_1e-16_ohm_m2": 13.9, "spin_polarisation_of_current_percent": 68}, "structure": {"cell": {"a": 5.457, "b": 3.774, "c": 8.128}, "sites": [["Co", "4c", 0.1279, 0.25, 0.0843], ["Pd", "4c", 0.1039, 0.25, 0.7591], ["Pd", "4c", 0.1396, 0.25, 0.4218]], "relaxed_in": "r²SCAN", "starting_structure": "a calculated one from the Alexandria database"}, "ground_state": {"method": "r²SCAN", "program": "dft", "energy_above_hull_meV_per_atom": 33, "magnetic_order": "ferromagnetic"}, "notes_on_the_results": {"notes": ["The plasma frequency is 5.29 eV along b, 5.28 along a and 5.14 along c, with a root mean square of 5.24.", "The resistivity times λ is 10.5 × 10⁻¹⁶ Ω m² along b, 13.0 along a and 13.9 along c, with a harmonic mean of 12.3.", "The mean plasma frequency is 4.81 eV for the majority spin and 2.09 eV for the minority spin, which add in squares. In these sums the two spins have 0.13 and 0.45 states per eV and atom, with root-mean-square velocities of 9.70 and 2.27 × 10⁵ m/s. With one relaxation time, the current's spin polarisation is 68%, in favour of the majority spin.", "The remaining notes are on the crystal's structure and ground state.", "The crystal lies 33 meV per atom above another structure of this formula, one from Alexandria in space group I4/mmm."]}, "run_times": {"this_property": ["r²SCAN single point with band energies, 15 runs (12 atoms, 528 k-points, spin-polarised): from 24 s (bands at 281 k-points) to 78 s (bands at 280 k-points) on 16 vCPUs, summing to 12 min.", "BoltzTraP2, band interpolation and Boltzmann transport, 4 runs (12 atoms): from 26 s (20 bands, 531 irreducible k-points) to 38 s (21 bands, 1,404 irreducible k-points) on 4 vCPUs (AMD EPYC), summing to 2.0 min.", "Together these used 3.3 vCPU-hours."]}}